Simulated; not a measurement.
{"material": "amorphous HfTiO₄ on InAs", "family": "amorphous insulators on silicon, germanium and other cubic channels", "design": {"channel": "InAs", "host": "Ti", "guest": "Hf", "share": 0.5, "nitrogen": 0}, "what": "one cell of amorphous HfTiO₄", "formula": "Hf17Ti17O68", "method": "Quenched from the melt with the learned potential PET-MAD, which also gave the vibrations, and relaxed with its cell in r²SCAN (our DFT code). The gap with vibrations is from one snapshot, so its difference from the gap at rest is noisy. A gap is at Γ. It passes over one filled level for every 20 anions, and up to as many empty ones that are spread over fewer than ten atoms. The optical permittivity is from r²SCAN in VASP.", "check_against_measurements": {"summary": "This method failed its check, against internal photoemission from one group on 12 channels and photoemission from seven groups on silicon. Between channels, a change in the insulator's conduction edge over the channel's valence edge was 0.68 eV off (root mean square), where 0.5 was allowed and predicting no change gives 0.70. A change of insulator was 0.69 eV off for electrons, against 0.64, and 0.87 for holes, against 0.92. Without silica, both were about twice as far off as predicting no change. Against internal photoemission, the conduction edges of insulators other than silica lay 0.5 eV too low on silicon, on average, and 0.5 eV too high on germanium. Barriers for holes were 0.7 eV too high on average, and Al₂O₃'s and HfO₂'s on silicon 0.9 to 2.3 eV too high. Nine of the alloy channels weren't compared, SiGe among them. The channel's gap, which the barrier for electrons subtracts, is unchecked, as are the density, the permittivity and the bonds.", "properties": {}}, "caveats": ["By our own rule, a cell is partly crystallised if its cations' strongest Bragg peak is over half a perfect crystal's. Glassy ones have 0.15 to 0.4 of it, and some lie between.", "The hybrid's gaps of these glasses can miss those of real films by about 2 eV either way. Silica's is 9.9 eV against a measured 8.9 (Afanas'ev and Stesmans, 2000)."], "quench_ps": 13.8, "partly_crystallised": false, "density_g_cm3": 6.191, "optical_permittivity_zz": 4.449, "gap_ev": {"r2scan": 3.359, "hse06": 4.58, "dielectric_dependent_pbe0": 5.103, "dielectric_dependent_pbe0_with_vibrations": 5.148}, "cations": {"Hf": {"anions_around": 6.176, "median_bond_angstrom": 2.107}, "Ti": {"anions_around": 5.412, "median_bond_angstrom": 1.926}}, "largest_force_left_ev_angstrom": 0.03, "structure_from_learned_potential": {"lattice_angstrom": [[11.009, 0.0, 0.0], [0.0, 11.009, 0.0], [0.0, 0.0, 11.009]], "sites_fractional": [["Hf", 0.5815, 0.2883, 0.0076], ["O", 0.2344, 0.3709, 0.4934], ["Ti", 0.8413, 0.3902, 0.5149], ["O", 0.7263, 0.3976, 0.7716], ["Ti", 0.5938, 0.0784, 0.7677], ["O", 0.6673, 0.4134, 0.5232], ["O", 0.5887, 0.539, 0.2535], ["Ti", 0.9757, 0.1788, 0.3929], ["O", 0.9929, 0.793, 0.4991], ["O", 0.6631, 0.7379, 0.5553], ["O", 0.0051, 0.3404, 0.4452], ["Hf", 0.5829, 0.3363, 0.6754], ["O", 0.2599, 0.381, 0.257], ["O", 0.4188, 0.3954, 0.7012], ["O", 0.7873, 0.7911, 0.3686], ["Ti", 0.6284, 0.8507, 0.4365], ["Ti", 0.8457, 0.0801, 0.9003], ["Ti", 0.9522, 0.5156, 0.304], ["Hf", 0.9364, 0.7847, 0.8439], ["Hf", 0.4654, 0.6252, 0.9031], ["O", 0.0852, 0.7345, 0.7608], ["O", 0.1541, 0.8029, 0.3022], ["O", 0.2233, 0.9245, 0.4811], ["O", 0.6106, 0.1665, 0.6171], ["O", 0.8137, 0.2238, 0.4816], ["O", 0.6201, 0.617, 0.7921], ["O", 0.1513, 0.5146, 0.6734], ["O", 0.8864, 0.5996, 0.8739], ["O", 0.9991, 0.7541, 0.0282], ["Hf", 0.8683, 0.828, 0.1818], ["O", 0.1004, 0.5553, 0.3628], ["Ti", 0.1486, 0.1977, 0.8858], ["Ti", 0.6731, 0.7792, 0.7371], ["Hf", 0.1907, 0.7675, 0.1092], ["O", 0.0942, 0.4306, 0.9421], ["O", 0.129, 0.1407, 0.3579], ["O", 0.9235, 0.1794, 0.2311], ["Hf", 0.2226, 0.4015, 0.072], ["Hf", 0.8308, 0.3146, 0.1424], ["O", 0.9792, 0.9459, 0.2688], ["Hf", 0.6144, 0.3897, 0.3403], ["O", 0.3486, 0.7676, 0.1936], ["O", 0.9294, 0.9625, 0.8191], ["Hf", 0.9829, 0.5537, 0.0289], ["O", 0.2164, 0.0543, 0.8673], ["O", 0.8367, 0.7483, 0.6855], ["O", 0.9918, 0.1644, 0.9589], ["O", 0.1846, 0.9597, 0.0966], ["Ti", 0.7351, 0.5133, 0.8788], ["Ti", 0.8438, 0.7173, 0.5118], ["O", 0.3382, 0.6156, 0.7649], ["O", 0.9077, 0.639, 0.2042], ["O", 0.8109, 0.4039, 0.3168], ["O", 0.2839, 0.8549, 0.6989], ["O", 0.6735, 0.9427, 0.6829], ["Ti", 0.249, 0.496, 0.3798], ["O", 0.3505, 0.086, 0.2646], ["O", 0.4651, 0.3103, 0.3891], ["O", 0.4386, 0.0221, 0.742], ["Ti", 0.0917, 0.3783, 0.605], ["Hf", 0.3372, 0.9127, 0.8683], ["O", 0.3353, 0.1317, 0.5389], ["O", 0.5077, 0.8116, 0.8434], ["O", 0.5806, 0.4658, 0.9606], ["O", 0.5289, 0.7866, 0.3176], ["O", 0.6999, 0.8618, 0.1493], ["O", 0.454, 0.8882, 0.4983], ["O", 0.3738, 0.5993, 0.3346], ["Ti", 0.3319, 0.0937, 0.1075], ["O", 0.9969, 0.4156, 0.1706], ["Hf", 0.3234, 0.7865, 0.3839], ["Hf", 0.3077, 0.2211, 0.3869], ["O", 0.1587, 0.5838, 0.1089], ["Hf", 0.6024, 0.8775, 0.0023], ["O", 0.7419, 0.8008, 0.893], ["Hf", 0.0371, 0.0674, 0.1247], ["O", 0.6876, 0.9989, 0.4421], ["O", 0.2574, 0.6739, 0.5138], ["O", 0.2921, 0.7612, 0.9554], ["Ti", 0.0686, 0.9084, 0.4148], ["O", 0.8144, 0.4609, 0.031], ["O", 0.6662, 0.0269, 0.9171], ["Ti", 0.4923, 0.6653, 0.2172], ["O", 0.6505, 0.2977, 0.1871], ["O", 0.7579, 0.2206, 0.0024], ["O", 0.2814, 0.2939, 0.9142], ["O", 0.4359, 0.9775, 0.0191], ["O", 0.1807, 0.1978, 0.0852], ["O", 0.4306, 0.2254, 0.0805], ["O", 0.9286, 0.3949, 0.6488], ["Hf", 0.7836, 0.0726, 0.578], ["O", 0.5546, 0.2312, 0.8349], ["O", 0.3434, 0.499, 0.9692], ["Hf", 0.2742, 0.4349, 0.7949], ["O", 0.5342, 0.7012, 0.0553], ["O", 0.8761, 0.5615, 0.4677], ["O", 0.9551, 0.0399, 0.4973], ["Ti", 0.3529, 0.9792, 0.59], ["O", 0.1472, 0.2812, 0.7275], ["O", 0.8955, 0.9745, 0.0567], ["Ti", 0.2191, 0.6937, 0.6754], ["O", 0.7936, 0.14, 0.7538]]}, "structure_after_r2scan": {"lattice_angstrom": [[10.885, 0.058, 0.426], [0.058, 11.146, -0.044], [0.426, -0.044, 10.929]], "sites_fractional": [["Hf", 0.5874, 0.288, 0.0145], ["O", 0.2399, 0.3882, 0.4802], ["Ti", 0.841, 0.4025, 0.5177], ["O", 0.7317, 0.3887, 0.7745], ["Ti", 0.5896, 0.0718, 0.7735], ["O", 0.6639, 0.4118, 0.527], ["O", 0.6099, 0.5637, 0.2672], ["Ti", 0.982, 0.1935, 0.3885], ["O", 0.9895, 0.7898, 0.497], ["O", 0.6523, 0.7289, 0.5658], ["O", 0.0054, 0.3637, 0.4333], ["Hf", 0.584, 0.3306, 0.6857], ["O", 0.2646, 0.3903, 0.2391], ["O", 0.4134, 0.3753, 0.7074], ["O", 0.7854, 0.8027, 0.3765], ["Ti", 0.6107, 0.8744, 0.4784], ["Ti", 0.8346, 0.0688, 0.9035], ["Ti", 0.9655, 0.5125, 0.3017], ["Hf", 0.9266, 0.7778, 0.8354], ["Hf", 0.4539, 0.6045, 0.9145], ["O", 0.0929, 0.7334, 0.7667], ["O", 0.1768, 0.8148, 0.3133], ["O", 0.2072, 0.934, 0.5049], ["O", 0.6107, 0.1653, 0.6216], ["O", 0.8323, 0.2329, 0.5014], ["O", 0.6196, 0.6061, 0.798], ["O", 0.1588, 0.5181, 0.6722], ["O", 0.8878, 0.5922, 0.8668], ["O", 0.9508, 0.7538, 0.023], ["Hf", 0.8531, 0.8202, 0.1842], ["O", 0.1073, 0.5659, 0.3598], ["Ti", 0.1337, 0.1738, 0.8297], ["Ti", 0.6574, 0.7666, 0.7382], ["Hf", 0.2209, 0.7731, 0.1294], ["O", 0.105, 0.4461, 0.9357], ["O", 0.1401, 0.1704, 0.3845], ["O", 0.9415, 0.1762, 0.2257], ["Hf", 0.2059, 0.3642, 0.0707], ["Hf", 0.841, 0.3113, 0.138], ["O", 0.9945, 0.9243, 0.2494], ["Hf", 0.6227, 0.4091, 0.3416], ["O", 0.3853, 0.8141, 0.2014], ["O", 0.9363, 0.9543, 0.8321], ["Hf", 0.9843, 0.5652, 0.0271], ["O", 0.2061, 0.0333, 0.7843], ["O", 0.8316, 0.7474, 0.6813], ["O", 0.0034, 0.1497, 0.9483], ["O", 0.1835, 0.9365, 0.0437], ["Ti", 0.7407, 0.5066, 0.88], ["Ti", 0.8317, 0.7185, 0.5074], ["O", 0.3398, 0.5987, 0.7729], ["O", 0.9039, 0.6318, 0.2116], ["O", 0.8186, 0.3949, 0.3126], ["O", 0.3078, 0.8335, 0.7101], ["O", 0.6619, 0.9363, 0.6592], ["Ti", 0.2615, 0.5069, 0.3565], ["O", 0.3635, 0.0915, 0.276], ["O", 0.465, 0.3343, 0.3806], ["O", 0.4348, 0.022, 0.7578], ["Ti", 0.0921, 0.3986, 0.5902], ["Hf", 0.3264, 0.9059, 0.8784], ["O", 0.3323, 0.1448, 0.5558], ["O", 0.509, 0.8116, 0.8434], ["O", 0.5829, 0.4582, 0.9711], ["O", 0.531, 0.7845, 0.3652], ["O", 0.6729, 0.8224, 0.1571], ["O", 0.4417, 0.9194, 0.5188], ["O", 0.3727, 0.6188, 0.296], ["Ti", 0.3407, 0.1004, 0.1186], ["O", 0.016, 0.4109, 0.1583], ["Hf", 0.3378, 0.808, 0.3992], ["Hf", 0.3194, 0.2288, 0.4004], ["O", 0.1436, 0.6178, 0.1066], ["Hf", 0.5911, 0.8655, 0.0034], ["O", 0.7322, 0.7981, 0.8899], ["Hf", 0.0315, 0.0458, 0.1089], ["O", 0.6847, 0.0098, 0.431], ["O", 0.2797, 0.6787, 0.5134], ["O", 0.3188, 0.745, 0.9659], ["Ti", 0.0638, 0.9061, 0.4183], ["O", 0.823, 0.4556, 0.0321], ["O", 0.6603, 0.0193, 0.9209], ["Ti", 0.5248, 0.6936, 0.2221], ["O", 0.6541, 0.3079, 0.1874], ["O", 0.7669, 0.2153, 0.0019], ["O", 0.2457, 0.2605, 0.9009], ["O", 0.4296, 0.9833, 0.0145], ["O", 0.1825, 0.173, 0.1151], ["O", 0.4204, 0.2372, 0.0796], ["O", 0.9292, 0.4322, 0.6426], ["Hf", 0.7788, 0.0732, 0.567], ["O", 0.559, 0.2254, 0.8444], ["O", 0.3382, 0.4654, 0.9686], ["Hf", 0.2587, 0.4288, 0.7989], ["O", 0.5352, 0.6866, 0.0499], ["O", 0.8644, 0.5655, 0.4535], ["O", 0.9513, 0.0402, 0.4732], ["Ti", 0.3185, 0.9976, 0.6184], ["O", 0.1289, 0.2846, 0.7027], ["O", 0.8665, 0.9797, 0.0704], ["Ti", 0.2344, 0.6877, 0.6803], ["O", 0.7938, 0.1157, 0.7499]]}, "run_times": ["r²SCAN and HSE06 on the channel's crystal in our DFT code (8 atoms): 52 s on 16 vCPUs (AMD EPYC).", "melt, quench and vibrations of the glass with PET-MAD, 6 runs (102 atoms): 2,140 to 2,190 s each on 4 vCPUs (AMD EPYC).", "r²SCAN relaxation of the glass in our DFT code, 6 runs (102 atoms): 198 to 529 s each on 16 vCPUs (AMD EPYC, Intel Xeon).", "levels of the glass in our DFT code, once with HSE06 and twice with dielectric-dependent PBE0, 6 runs (102 atoms): 435 to 1,007 s each on 16 vCPUs (AMD EPYC, Intel Xeon).", "melt and quench of the insulator on the channel with PET-MAD, 10 runs (250 atoms): 838 to 1,617 s each on 16 vCPUs (AMD EPYC, Intel Xeon).", "r²SCAN relaxation of the stack in our DFT code, 10 runs (250 atoms): 435 to 1,362 s each on 16 vCPUs (AMD EPYC, Intel Xeon)."]}